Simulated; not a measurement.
{"formula": "Dy3CuSiS7", "space_group": "P6_3", "property": "large polarons", "method": {"name": "r²SCAN, by Fröhlich's model and Feynman's solution of it, from the band masses, the Born charges and the vibrations at Γ", "program": "our DFT code", "known_error": "In our tests on six simple semiconductors and halides, the electrons' coupling lay within 20% of the value that follows from measurements in five (listed by Devreese, arXiv:cond-mat/0004497) and was half of it in CuCl (whose measured phonon we took from memory), and holes, edges of d or f bands and compounds of Pb, Bi or Po weren't tested; none of those tests used our PAW files with 4f in the core."}, "notes": ["With 4f held in the core, the band edges are those of the other electrons, and the real crystal may have a 4f level between them.", "Masses are in electron masses, at the polar phonons' energy from each band edge, and α is the Fröhlich coupling. The model leaves out short-range forces, which can trap a carrier whatever its α.", "Here k is in the reciprocal vectors of the cell that is given.", "The remaining notes are on the crystal's structure and ground state.", "Dy is calculated as trivalent, with its 4f electrons held in the core, so their moment and levels are left out. Its PAW file is pslibrary's, regenerated with an added f projector that was set by agreement with VASP.", "r²SCAN puts Cu's and Ag's filled d levels too high, so such a compound's gap is typically 0.6 to 1.1 eV too narrow, and can close."], "structure": {"cell": {"a": 9.862, "c": 5.689}, "sites": [["Dy", "6c", 0.1291, 0.3574, 0], ["Cu", "2a", 0, 0, 0.4563], ["Si", "2b", "1/3", "2/3", 0.5892], ["S", "2b", "1/3", "2/3", 0.2201], ["S", "6c", 0.0943, 0.257, 0.4721], ["S", "6c", 0.1067, 0.5833, 0.7378]], "relaxed_in": "r²SCAN", "starting_structure": "a calculated one from the Materials Project"}, "values": {"electron_frohlich_coupling": 1.45, "electron_polaron_binding_meV": 46, "electron_polaron_mass_m_e": 0.95, "hole_frohlich_coupling": 1.9, "hole_polaron_binding_meV": 60, "hole_polaron_mass_m_e": 1.7, "mean_longitudinal_polar_phonon_meV": 31}, "ground_state": {"method": "r²SCAN", "program": "our DFT code", "energy_above_hull_meV_per_atom": 0, "magnetic_order_without_4f_moments": "none"}, "notes_on_the_results": {"notes": ["ε∞ is 6.90 and ε₀ is 15.2, and 1/ε∞ − 1/ε₀, as a mean over directions, is 0.0789. The longitudinal polar modes that screen most lie between 19 and 64 meV. One mean stands for them only roughly.", "Electrons, at K: the conductivity mass is 0.73, and α uses ⟨√m⟩² = 0.73. Summed over the polar modes, α is 1.45, and with a mean phonon of 31 meV the length √(ħ/2mω) is 12.9 Å. The polaron is bound by 46.0 meV, and its mass is 0.95.", "Holes, at a point near k = (0, 0, 0.29): the conductivity mass is 1.1, and α uses ⟨√m⟩² = 1.2. Summed over the polar modes, α is 1.90, and with a mean phonon of 31 meV the length √(ħ/2mω) is 10.1 Å. The polaron is bound by 60.3 meV, and its mass is 1.7. With the band's anisotropy, the coupling is taken to add to the polaron's mass as α = 2.11 would in a round band. By direction and band, the masses run from about 0.81 to 3.1 or more, so one mass stands for them only roughly."]}, "run_times": {"this_property": ["Our DFT code, r²SCAN DFPT Γ-point phonons, permittivity and Born charges with their ground state (24 atoms, 45 k-points, 288-point k-mesh for the field's response in a reduced basis): 28 min on 16 vCPUs (Intel Xeon).", "Our DFT code, r²SCAN single point with band energies, 2 runs (24 atoms, 36 k-points): 32 s (bands at 64 k-points) and 46 s (bands at 71 k-points) on 16 vCPUs (Intel Xeon).", "Our DFT code, r²SCAN single point with band energies, 2 runs (24 atoms, 36 k-points, bands at 1 k-point): 30 to 33 s each on 4 vCPUs (Intel Xeon).", "Together these used 7.9 vCPU-hours."]}}